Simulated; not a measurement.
{"material": "amorphous Sb₁₈As₈Te₄₇Se₂₇", "family": "infrared chalcogenide glasses", "design": {"base": "Te", "second": "As", "second_percent": 8, "third": "Se", "third_percent": 27, "fourth": "Sb", "fourth_percent": 18}, "nominal_atomic_percent": {"As": 8.0, "Sb": 18.0, "Se": 27.0, "Te": 47.0}, "method": "A learned potential (a NEP) cooled 6 melts of about 100 atoms (starting temperature 1200 K) at 0.7 K/ps, under 0.3 GPa, and another, PET-MAD, annealed them. r²SCAN+rVV10 then relaxed each glass's atoms and volume at 0 K. The melts were cooled under a load, which was chosen to bring six trial glasses near their measured densities. So fast a quench leaves more disorder than a real glass has, and the composition may really crystallise or unmix. The cells were relaxed in r²SCAN+rVV10 at one k-point, without spin, first by VASP and then more tightly by our DFT code, which moved a cell's atoms by up to 1.67 Å. The density, the neighbours, the spectrum and HSE06's levels are our DFT code's, of the cells as it left them. The moduli, the formation energy and any dielectric constant are VASP's, of the cells as VASP had left them. A cell counts as relaxed if no force is over 0.15 eV/Å. A learned potential proposes how the ions follow a strain or a field, and directions in which it slides are pinned. That can leave one cell's modulus a fifth too high. The moduli are Voigt's averages, an upper bound. Neighbours are counted within 0.4 Å of the sum of their covalent radii but not across four-membered rings, and their means are over the atoms. The mean bond length averages each kind of bond's median. The formation energy is from the elements' crystals and molecules, whose runs had their own cutoff and k-meshes, with no correction. The electrons' responses are plain r²SCAN's. The spectrum is our DFT code's, of independent electrons on a 2×2×2 mesh, with the empty bands raised by HSE06's shift. Tauc's line is fitted where α is 100,000 to 400,000 per cm. The index is at 1550 nm, from that spectrum alone. The index leaves out the defects' absorption, below the Tauc gap or under 0.25 eV in r²SCAN. From that cut up to the foot of the range of Tauc's fit, or to 0.2 eV above the cut if that is higher, ε₂ is capped by a curve of Tauc's form, (1 − cut/E)², which is scaled to meet the spectrum there, so that ε₂ falls to zero with no step. That shape is a choice. The index's standard error holds the cut and the cap still. A nearly gapless cell's index can be a fifth from the others'. In plain r²SCAN the mean gap of the cells is 0.60 eV at Γ, but 0.42 eV on the spectrum's mesh, so a gap at Γ can overstate a cell's band gap.", "check_against_measurements": {"summary": "Against measurements on chalcogenide films and glasses, this method's mean error, and its root-mean-square error in a change, were: density 3% low and 4% (32 cases, and 1 with no value); Young's modulus 14% low and 20% (32 cases); index 7% high and 11% (18 cases); dielectric constant κ 4% high and 24% (8 cases, and 2 with no value); Tauc gap 22% low and 29% (27 cases). Over amorphous materials of all sorts, they were 1% high and 2% for 50 bond lengths, and 1% high and 13% for 53 coordination numbers. Between like materials the Tauc gap did no better than predicting no change. There were too few cases to judge dielectric constant κ. No formation energy or thermal conductivity was compared. The check didn't have the cap on the spectrum, or our DFT code's relaxation, spectra and levels, so the errors with those are untested.", "properties": {"density": {"bar": "met", "least_change_taken_as_resolved": "10%"}, "Young's modulus": {"bar": "missed, with an error in a change of 20%, against a bar of 13% and 44% for predicting no change", "least_change_taken_as_resolved": "22%"}, "refractive index": {"bar": "missed, with an error in a change of 11%, against a bar of 3.5% and 22% for predicting no change", "least_change_taken_as_resolved": "13%"}, "mean bond length": {"bar": "missed, with an error in a change of 2.7% among films, against a bar of 2% and 22% for predicting no change", "least_change_taken_as_resolved": "4%"}, "mean coordination number": {"bar": "missed, with an error in a change of 13% (15% among films), against a bar of 10% and 69% for predicting no change", "least_change_taken_as_resolved": "17%"}}, "failed": {"Tauc gap, between like materials": "an error in a change of 29%, against a bar of 9% and 24% for predicting no change"}}, "density_g_per_cm3": {"mean": 5.439, "standard_error": 0.027, "cells": 6}, "youngs_modulus_gpa": null, "refractive_index": {"mean": 4.087, "standard_error": 0.054, "cells": 6}, "tauc_gap_ev": {"mean": 0.792, "standard_error": 0.045, "cells": 6}, "mean_coordination": {"mean": 2.427, "standard_error": 0.012, "cells": 6}, "mean_bond_length_angstrom": {"mean": 2.712, "standard_error": 0.003, "cells": 6}, "formation_energy_ev_per_atom": {"mean": -0.004, "standard_error": 0.002, "cells": 6}, "reuss_lower_bound_on_youngs_modulus_gpa": null, "neighbours": {"As": {"As": {"number": 0.042, "median_distance_angstrom": 2.472}, "Se": {"number": 1.479, "median_distance_angstrom": 2.422}, "Te": {"number": 1.5, "median_distance_angstrom": 2.673}}, "Sb": {"Se": {"number": 2.111, "median_distance_angstrom": 2.638}, "Te": {"number": 1.157, "median_distance_angstrom": 2.905}}, "Se": {"As": {"number": 0.438, "median_distance_angstrom": 2.422}, "Sb": {"number": 1.407, "median_distance_angstrom": 2.638}, "Te": {"number": 0.241, "median_distance_angstrom": 2.591}}, "Te": {"As": {"number": 0.255, "median_distance_angstrom": 2.673}, "Sb": {"number": 0.443, "median_distance_angstrom": 2.905}, "Se": {"number": 0.138, "median_distance_angstrom": 2.591}, "Te": {"number": 1.362, "median_distance_angstrom": 2.82}}}, "spectrum": {"note": "Near and below the gap it includes the defect states that so fast a quench leaves. There one cell's transition can dominate, and so coarse a mesh can exaggerate it.", "photon_energy_ev": [0.3, 0.8, 1.3, 1.8, 2.3, 2.8, 3.3, 3.8], "epsilon_2": [0.0, 1.466, 6.241, 12.104, 15.824, 16.782, 15.457, 13.137]}, "each_cells_hse06_gap_between_levels_at_gamma_ev": [1.163, 0.95, 0.525, 1.053, 0.412, 1.033], "hse06_shift_of_the_spectrum_ev": 0.325, "each_cells_refractive_index": [4.196, 4.043, 4.01, 3.918, 4.283, 4.059], "notes_on_the_results": {"why_null": "Values of youngs_modulus_gpa and reuss_lower_bound_on_youngs_modulus_gpa that aren't known to be sound are left out.", "remarks": ["Cell 1 gave no response to a field. As VASP had left it, its ε∞ was very uneven or far too large, as a level in the gap can make it, and is left out.", "Cell 2 gave no response to a field. As VASP had left it, its ε∞ was very uneven or far too large, as a level in the gap can make it, and is left out.", "Cell 3 gave no response to a field. As VASP had left it, its gap in r²SCAN is under 0.25 eV, which is too narrow for a finite field.", "Cell 4 gave no response to a field. The electrons didn't reach self-consistency.", "HSE06's highest filled and lowest empty levels at Γ may be a defect's.", "HSE06's shift is how much further apart it puts the six levels on each side of the gap, on average, than r²SCAN does.", "Tauc's line is fitted to the cells' mean r²SCAN spectrum of independent electrons, raised by HSE06's shift, where α is 100,000 to 400,000 cm⁻¹.", "The cells that have a spectrum have a mean density of 5.439 g/cm³.", "These cells' mean spectrum absorbs at the index's wavelength (α is about 10,000 cm⁻¹, before any cap), so that figure is the real part.", "The index depends on the place and the shape of its cut. With a linear ramp from 0.2 eV below the cut to 0.2 eV above it, in place of the cap, it would be 4.133."]}, "run_times": ["melt and quench on a learned NEP in LAMMPS, and an anneal on PET-MAD-S 1.6, 6 runs (100 atoms): 611 to 790 s each on 4 vCPUs (AMD EPYC).", "r²SCAN+rVV10 relaxation in our DFT code, 6 runs (100 atoms): 140 to 1,055 s each on 8 vCPUs (AMD EPYC).", "r²SCAN optical spectrum and HSE06 levels in our DFT code, 6 runs (100 atoms): 135 to 612 s each on 16 vCPUs (AMD EPYC, Intel Xeon)."]}